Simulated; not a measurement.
{"formula": "KLi2Bi3S6", "space_group": "C2/m", "property": "effective masses", "method": {"name": "r²SCAN without spin–orbit coupling or phonons, as the bare bands' conductivity masses, averaged over each edge's carriers at 300 K", "program": "The DFT code and BoltzTraP2 26.3.1", "known_error": "Without spin–orbit coupling, masses in compounds of Tl, Pb, Bi, Po or At can be far off, and in our tests on two lead chalcogenides were about four times the measured ones or more."}, "notes": ["A carrier's mass is the harmonic mean over directions.", "The distance to the next band is the least at one k-point, among the states within 0.1 eV of the edge.", "Spin–orbit coupling on its heavy atoms can change the masses markedly.", "Coordinates of k are in the reciprocal axes of the conventional cell.", "The remaining notes are on the crystal's structure and ground state.", "Without spin–orbit coupling, the gap in r²SCAN of a compound of Pb, Bi or Po can be far wider than the real one, as it is in PbTe and Bi₂Te₃.", "With spin–orbit coupling a gap in r²SCAN is usually too narrow, so it needn't be nearer the real one than the gap without."], "structure": {"cell": {"a": 17.369, "b": 4.048, "c": 8.467, "beta": 102.37}, "sites": [["K", "2a", 0, 0, 0], ["Li", "4i", 0.3362, 0, 0.712], ["Bi", "2c", 0, 0, 0.5], ["Bi", "4i", 0.3325, 0, 0.1711], ["S", "4i", 0.1697, 0, 0.6124], ["S", "4i", 0.178, 0, 0.102], ["S", "4i", 0.4844, 0, 0.7198]], "relaxed_in": "r²SCAN", "starting_structure": "a calculated one from the Alexandria database"}, "values": {"electron_mass_mₑ": 0.33, "electron_masses_by_direction_mₑ": {"along b": 0.21, "at 24° from [101]": 0.26, "at 15° from [10−1]": 2.2}, "electron_density_of_states_mass_mₑ": 0.45, "effective_density_of_conduction_states_at_300_K_per_cm3": 7.6e+18, "conduction_bottom_at": "zone-boundary point k = (1, 0, −0.5)", "distance_to_the_next_conduction_band_eV": 0.72, "hole_mass_mₑ": 1.3, "hole_masses_by_direction_mₑ": {"along b": 0.57, "at 4° from the normal to the ab plane": 2.5, "at 4° from a": 6.8}, "hole_density_of_states_mass_mₑ": 3.3, "effective_density_of_valence_states_at_300_K_per_cm3": 1.5e+20, "valence_top_at": "near k = (0, 0.23, 0)", "distance_to_the_next_valence_band_eV": 0.27}, "ground_state": {"method": "r²SCAN", "program": "dft", "energy_above_hull_meV_per_atom": 28, "magnetic_order": "none"}, "run_times": {"this_property": ["r²SCAN single point with band energies, 5 runs (12 atoms, 36 k-points): from 10 s (bands at 58 k-points) to 21 s (bands at 320 k-points) on 16 vCPUs (Intel Xeon), summing to 68 s.", "BoltzTraP2, band interpolation and Boltzmann transport (12 atoms, 4 bands, 559 irreducible k-points): 6 s on 4 vCPUs (AMD EPYC).", "Together these used 19 vCPU-minutes."]}}